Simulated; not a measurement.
{"formula": "ZrBe", "space_group": "Cmcm", "property": "Bader charges", "method": {"name": "r²SCAN, with Bader's analysis of the density", "program": "our DFT code", "known_error": "In our tests on over 100 crystals, our DFT code's and VASP's mean charges of an element differed by 0.01 e in the median, and by about 0.3 e at most, in perchlorates, where our DFT code's match a calculation with all the electrons."}, "notes": ["A Bader charge is not an oxidation state: in a salt it's usually smaller, and in an alloy it also counts how the atoms share the space.", "Our own script averages the atoms' charges, and gives any maximum of the density on a bond between two like atoms of a non-metal or metalloid to those atoms.", "Electrons between the atoms, as in an electride, count as an atom's unless the density has a maximum there.", "The remaining notes are on the crystal's structure and ground state.", "r²SCAN can give a metal moments that are too large, or that the real one lacks, and can choose the wrong order."], "caution": "Some of these results are doubtful; see the notes after them.", "values": {"mean_charges_e": {"Zr": 0.99, "Be": null}, "mean_basin_volumes_Å3": {"Zr": 17.8, "Be": 12.2}, "electrons_outside_the_atoms_per_formula_unit": null}, "structure": {"cell": {"a": 3.348, "b": 10.267, "c": 3.778}, "sites": [["Zr", "4c", 0, 0.1495, 0.25], ["Be", "4c", 0, 0.441, 0.25]], "relaxed_in": "r²SCAN", "starting_structure": "a calculated one from the Open Quantum Materials Database"}, "ground_state": {"method": "r²SCAN", "program": "our DFT code", "energy_above_hull_meV_per_atom": 64, "magnetic_order": "antiferromagnetic", "kind_of_order_is_decided_in_this_method": false}, "notes_on_the_results": {"notes": ["The density has maxima away from the nuclei, whose 0.57 electrons per formula unit belong to no atom.", "Some are so faint that a small change of the density could remove them. Be has −0.42 e with them and about −0.99 without, so its charge is not settled.", "The basins leave out 8% of the cell, where the density is under 0.001 electrons per bohr³ or belongs to no atom.", "The remaining notes are on the crystal's structure and ground state.", "Another structure of this formula, one built by analogy with a form of ZrZn, in space group Pm-3m, lies 32 meV per atom below the crystal.", "The magnetic order is undecided, since the lowest states are too close to rank with confidence."]}, "run_times": {"this_property": ["Our DFT code, r²SCAN single point with Bader charges (8 atoms, 1,650 k-points, spin-polarised): 40 s on 16 vCPUs (AMD EPYC)."]}}